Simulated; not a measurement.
{"formula": "Ba2Zn3GaGe4", "space_group": "P-4m2", "property": "orbital make-up of the electronic states", "method": {"name": "r²SCAN, with Löwdin's projections of the states", "program": "our DFT code", "known_error": "In our tests on 61 crystals, our DFT code and VASP agreed within 0.05 eV on a centre and 1 point on a share nine times in ten, but another choice of orbitals often changes a share by 10 to 60% of itself, and typically moves a centre by 0.1 eV, or by 0.3 for an early metal's d and 0.7 for a metal's p."}, "notes": ["Our DFT code projects the states on free atoms' orbitals, made orthogonal by Löwdin's method, and our own script averages over energy, so counts and shares are approximate.", "A shell's centre is the mean energy of the middle 80% of its filled states, over all its element's atoms, and its marks are the means around their 10% and 90% points. Its count includes its share of the bonds, so a formally empty shell has one too.", "In our tests against measurement (in arXiv:1505.05245 and arXiv:2007.11150), r²SCAN put the d states of Zn and Cd 1.6 to 3.2 eV too high.", "Energies are from the Fermi level, and states are counted down to −17 eV. A shell may have gaps between its marks, so its centre is a mean and needn't be a level. Weight in a distant band can pull a mark far out, and the centre too.", "Densities of states are of both spins, and are converged to about 5%, except beside narrow peaks and in dips. Those at the Fermi level are averaged over about 0.1 eV, so beside a steep edge they take in its tail.", "The rest of the states lies in shells that aren't named, such as most elements' outer s, or in no orbital, as between the atoms. Most metals' empty p shells aren't projected on, so their neighbours' counts and shares take in part of that weight.", "The empty d shell of Ba is projected on for the shares, and not for the counts.", "The d shell of Ba is wide enough to take in part of the neighbours' states, so its weight at the Fermi level can be too high.", "These states are calculated without spin–orbit coupling, which would split Ba 5p."], "values": {"filled_shells": {"Ba 5p": {"electrons_per_atom": 6.0, "centre_eV": -13.74, "lower_mark_eV": -13.9, "upper_mark_eV": -12.5}, "Zn 3d": {"electrons_per_atom": 10.0, "centre_eV": -7.6, "lower_mark_eV": -7.9, "upper_mark_eV": -7.3}, "Ga 4s": {"electrons_per_atom": 1.3, "centre_eV": -6.66, "lower_mark_eV": -10.4, "upper_mark_eV": -2.3}, "Ga 4p": {"electrons_per_atom": 2.2, "centre_eV": -4.46, "lower_mark_eV": -10.3, "upper_mark_eV": -1.3}, "Ge 4s": {"electrons_per_atom": 1.6, "centre_eV": -8.38, "lower_mark_eV": -10.5, "upper_mark_eV": -3.7}, "Ge 4p": {"electrons_per_atom": 3.6, "centre_eV": -2.74, "lower_mark_eV": -7.0, "upper_mark_eV": -0.7}}, "states_at_the_fermi_level_per_eV_per_atom": 0.18, "mean_states_per_eV_per_atom_in_ranges_from_the_fermi_level": {"−1.5 to 0 eV": 0.35, "−0.3 to 0 eV": 0.27, "0 to 0.3 eV": 0.17, "0 to 1.5 eV": 0.3}, "shares_at_the_fermi_level_percent": {"Ge 4p": 63, "Ba 5d": 14, "Ge 4s": 6, "Ga 4p": 4, "Ga 4s": 3, "Zn 3d": 2, "the rest": 9}, "states_at_the_fermi_level_per_eV_per_atom_of_its_element": {"Ba 5d": 0.12, "Zn 3d": 0.01, "Ga 4s": 0.054, "Ga 4p": 0.068, "Ge 4s": 0.027, "Ge 4p": 0.28}}, "structure": {"cell": {"a": 4.547, "c": 10.573}, "sites": [["Ba", "2g", 0, 0.5, 0.2508], ["Zn", "1a", 0, 0, 0], ["Zn", "2g", 0, 0.5, 0.6251], ["Ga", "1b", 0.5, 0.5, 0], ["Ge", "1c", 0.5, 0.5, 0.5], ["Ge", "1d", 0, 0, 0.5], ["Ge", "2g", 0, 0.5, 0.8696]], "relaxed_in": "r²SCAN", "starting_structure": "a calculated one from the Alexandria database"}, "ground_state": {"method": "r²SCAN", "program": "our DFT code", "energy_above_hull_meV_per_atom": 20, "magnetic_order": "none"}, "notes_on_the_results": {"notes": ["Within 1.5 eV of the Fermi level the density of states, per eV and atom and averaged over about 0.1 eV, is highest (0.64) at +1.40 eV. Within 1.5 eV of the Fermi level it is lowest (0.16) at +0.10 eV."]}, "run_times": {"this_property": ["Our DFT code, r²SCAN single point with density of states, 2 runs (10 atoms, 256 k-points, 1,575-point k-mesh for the density of states): 34 to 41 s each on 16 vCPUs (AMD EPYC).", "Of these, the runs added for the analysis of the shells (methods run: r²SCAN) used 11 vCPU-minutes.", "Of these, the runs added for the analysis of the Fermi level (methods run: r²SCAN) used 9.1 vCPU-minutes.", "A calculation may also rest on runs that weren't added for it."]}}